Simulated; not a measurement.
{"formula": "ZnVSi2O6", "space_group": "C2/c", "property": "band gap and magnetic moments under pressure", "method": {"name": "r²SCAN+U (U = 1 eV on V), from cells of slightly less and more volume with the shape and atoms relaxed, at 0 K", "program": "dft", "known_error": "In our tests of r²SCAN on nine mostly stiff crystals without moments, the gap's dE/d ln V was on average 1.0 eV from the measured one and its dE/dP 7 meV per GPa, though a soft crystal's error per GPa can be many times that, and those tests say nothing of a magnet's slopes."}, "notes": ["The remaining notes are on the crystal's structure and ground state.", "In our tests on oxides, the gap in r²SCAN with a U missed measured ones by 0.5 eV on average, and was about as often too wide as too narrow.", "r²SCAN+U can choose the wrong magnetic order, or give one to a crystal that really has none."], "structure": {"cell": {"a": 9.743, "b": 9.196, "c": 5.314, "beta": 109.99}, "sites": [["Zn", "4e", 0, 0.241, 0.25], ["V", "4e", 0, 0.9059, 0.25], ["Si", "8f", 0.1948, 0.415, 0.7238], ["O", "8f", 0.1175, 0.2606, 0.6221], ["O", "8f", 0.1271, 0.0864, 0.163], ["O", "8f", 0.1426, 0.4748, 0.9662]], "relaxed_in": "r²SCAN+U (U = 1 eV on V)", "starting_structure": "a calculated one from the Alexandria database"}, "values": {"gap_slope_with_pressure_meV_per_GPa": -20.6, "gap_slope_with_log_volume_eV": 2.02, "least_direct_gap_slope_with_log_volume_eV": 1.78, "log_moment_slope_with_log_volume": 0.15, "hydrostatic_bulk_modulus_GPa": 97.7}, "ground_state": {"method": "r²SCAN+U", "program": "dft", "energy_above_hull_meV_per_atom": 39, "band_gap_eV": 1.56, "magnetic_order": "antiferromagnetic"}, "notes_on_the_results": {"notes": ["With 2% less and more volume (steps of 0.02 in ln V), and the shape and atoms relaxed, in the same magnetic order, the pressure changes by +1.98 and −1.93 GPa, which is a bulk modulus of 97.7 GPa. Each 1% of volume changes a by 0.36%, b by 0.44% and c by 0.38%, and the angles too.", "The r²SCAN+U gap changes by −37 meV when squeezed and by +44 meV when stretched, so dE/d ln V is 2.02 eV and dE/dP is −20.6 meV per GPa.", "The least direct gap changes by −32 meV when squeezed and by +39 meV when stretched, so its dE/d ln V is 1.78 eV and its dE/dP is −18.2 meV per GPa.", "The integral of the spin density's size, which is 0.30 μB per atom, changes by −0.30% when squeezed and by +0.29% when stretched, so d ln m/d ln V is 0.15."]}, "run_times": {"this_property": ["r²SCAN+U relaxation in a fixed cell, 9 runs (20 atoms, 168 k-points, spin-polarised): from 40 s (3 steps) to 79 s (5 steps) on 16 vCPUs (AMD EPYC), summing to 8.8 min.", "r²SCAN+U single point with band energies, 3 runs (20 atoms, 168 k-points, bands at 58 k-points, spin-polarised): 22 to 37 s each on 16 vCPUs (AMD EPYC), summing to 86 s.", "Together these used 2.7 vCPU-hours."]}}